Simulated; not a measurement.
{"formula": "Rb3Sc2CrS6", "space_group": "C2/m", "property": "Bader charges", "method": {"name": "r²SCAN, with Bader's analysis of the density", "program": "our DFT code", "known_error": "In our tests on over 100 crystals, our DFT code's and VASP's mean charges of an element differed by 0.01 e in the median, and by about 0.3 e at most, in perchlorates, where our DFT code's match a calculation with all the electrons."}, "notes": ["A Bader charge is not an oxidation state: in a salt it's usually smaller, and in an alloy it also counts how the atoms share the space.", "Our own script averages the atoms' charges, and gives any maximum of the density on a bond between two like atoms of a non-metal or metalloid to those atoms.", "The remaining notes are on the crystal's structure and ground state.", "r²SCAN can choose the wrong magnetic order, or give one to a crystal that really has none."], "caution": "The crystal's structure or ground state is in some doubt; see the notes after the results.", "structure": {"cell": {"a": 6.559, "b": 11.363, "c": 7.861, "beta": 106.19}, "sites": [["Rb", "2a", 0, 0, 0], ["Rb", "4g", 0, 0.33, 0], ["Sc", "4h", 0, 0.1664, 0.5], ["Cr", "2d", 0, 0.5, 0.5], ["S", "4i", 0.2404, 0, 0.6803], ["S", "8j", 0.2196, 0.3401, 0.6788]], "relaxed_in": "r²SCAN", "starting_structure": "a calculated one from the Alexandria database"}, "values": {"mean_charges_e": {"Rb": 0.79, "Sc": 1.89, "Cr": 1.45, "S": -1.27}, "mean_basin_volumes_Å3": {"Rb": 25.6, "Sc": 10.3, "Cr": 10.4, "S": 28.9}}, "ground_state": {"method": "r²SCAN", "program": "our DFT code", "energy_above_hull_meV_per_atom": 20, "magnetic_order": "ferromagnetic", "kind_of_order_is_decided_in_this_method": false}, "notes_on_the_results": {"notes": ["The remaining notes are on the crystal's structure and ground state.", "The magnetic order is undecided, since the lowest states are too close to rank with confidence.", "The gap depends on the order: in r²SCAN and on the same k-points, another state, with opposed spins and no net moment, has a gap that is 0.06 eV wider.", "Without a U, the gap in r²SCAN of a compound with moments on an open d shell can be several times too narrow."]}, "run_times": {"this_property": ["Our DFT code, r²SCAN single point with Bader charges (12 atoms, 160 k-points, spin-polarised): 33 s on 16 vCPUs (Intel Xeon)."]}}